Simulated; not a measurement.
{"formula": "SrZnGe2O6", "space_group": "C2/c", "property": "phonon spectrum", "method": {"name": "harmonic phonons by finite displacements in r²SCAN", "program": "Our DFT code for the forces and phonopy 4.13 for the dynamical matrices, with our own scripts for the force constants, their interpolation and the sums", "known_error": "In our tests of r²SCAN, 11 of 136 crystals with a measured structure had an imaginary mode, and in 7 crystals whose lowest mode was at 20i to 73i cm⁻¹, VASP's lay within 9 cm⁻¹ of it. Those tests had phonopy's usual interpolation, and not this one, which hasn't been tested against measurement. It's least sure for the softest sound waves, which it can make too stiff or too soft, above all in layers, chains or molecules."}, "notes": ["The force constants are from frozen waves at 6 distinct wavevectors, on a superlattice that is at least 11 Å across.", "The LO–TO splitting is from Born charges and ε∞ found by perturbation theory in our DFT code with r²SCAN.", "The optical frequencies at Γ are without the shift of the longitudinal modes.", "The zone's boundary is listed only where a wave doubles the cell.", "A negative frequency is an imaginary one.", "Wavevectors q are in the reciprocal axes of the conventional cell.", "The remaining notes are on the crystal's structure and ground state.", "The gap in r²SCAN is typically 20 to 30% too narrow, by our tests."], "caution": "Some of these results are doubtful; see the notes after them.", "structure": {"cell": {"a": 10.23, "b": 10.454, "c": 5.773, "beta": 110.64}, "sites": [["Sr", "4e", 0, 0.1131, 0.25], ["Zn", "4e", 0, 0.7703, 0.25], ["Ge", "8f", 0.1912, 0.4209, 0.1859], ["O", "8f", 0.1077, 0.278, 0.077], ["O", "8f", 0.1265, 0.0899, 0.697], ["O", "8f", 0.1441, 0.4628, 0.4464]], "relaxed_in": "r²SCAN", "starting_structure": "a calculated one from the Alexandria database"}, "values": {"has_imaginary_modes": true, "most_imaginary_frequency_cm-1": -18, "most_imaginary_at": "Γ", "highest_frequency_cm-1": 887, "optical_frequencies_at_gamma_cm-1": [-18, 85, 90, 95, 95, 106, 115, 117, 119, 128, 149, 155, 157, 184, 194, 198, 203, 209, 213, 223, 226, 227, 231, 261, 280, 282, 287, 293, 294, 318, 330, 358, 359, 374, 410, 414, 417, 429, 447, 448, 453, 477, 478, 490, 501, 715, 736, 736, 763, 774, 780, 802, 838, 844, 848, 867, 870], "highest_longitudinal_frequency_at_gamma_cm-1": 887, "frequencies_at_zone_boundary_cm-1": {"q = (1, 0, 0)": [13, 44, 64, 84, 84, 91, 92, 108, 113, 118, 123, 125, 148, 150, 157, 164, 169, 177, 201, 206, 206, 212, 214, 216, 227, 252, 266, 278, 280, 292, 294, 296, 321, 330, 339, 383, 393, 394, 398, 416, 431, 456, 459, 473, 475, 477, 492, 504, 716, 749, 751, 774, 779, 798, 816, 824, 841, 868, 871, 885], "q = (1/2, 1/2, 0)": [37, 42, 59, 64, 72, 89, 97, 108, 110, 116, 120, 124, 133, 144, 157, 164, 188, 189, 192, 202, 204, 213, 221, 227, 228, 243, 265, 273, 280, 287, 294, 296, 320, 329, 357, 378, 392, 394, 405, 418, 441, 453, 457, 458, 475, 478, 499, 500, 715, 739, 766, 774, 779, 789, 800, 837, 849, 867, 871, 880], "q = (1/2, 1/2, 1/2)": [47, 61, 66, 80, 86, 98, 108, 109, 116, 130, 142, 143, 148, 154, 166, 173, 176, 178, 183, 195, 202, 205, 215, 218, 234, 246, 258, 258, 269, 283, 291, 294, 332, 339, 342, 355, 393, 406, 407, 420, 430, 436, 458, 463, 490, 492, 497, 518, 726, 726, 743, 754, 798, 806, 812, 827, 858, 867, 872, 875], "q = (0, 0, 1/2)": [51, 51, 62, 62, 81, 81, 107, 107, 133, 133, 143, 143, 145, 145, 167, 167, 184, 184, 194, 194, 199, 199, 216, 216, 237, 237, 248, 248, 279, 279, 295, 295, 337, 337, 345, 345, 410, 410, 414, 414, 439, 439, 463, 463, 484, 484, 504, 504, 727, 727, 749, 749, 802, 802, 820, 820, 861, 861, 876, 876], "q = (1, 0, 1/2)": [75, 75, 87, 87, 101, 101, 105, 105, 118, 118, 127, 127, 159, 159, 171, 171, 176, 176, 196, 196, 205, 205, 212, 212, 238, 238, 255, 255, 281, 281, 287, 287, 333, 333, 356, 356, 398, 398, 409, 409, 433, 433, 449, 449, 493, 493, 514, 514, 725, 725, 748, 748, 803, 803, 823, 823, 860, 860, 874, 874]}, "dispersion_cm-1": {"(ζ, 0, 0)": {"ζ = 0": [-18, 0, 0, 0, 90, 92, 95, 96, 106, 115, 117, 119, 128, 149, 157, 167, 184, 198, 203, 209, 213, 218, 223, 226, 227, 255, 261, 280, 282, 287, 293, 294, 319, 330, 358, 359, 374, 410, 413, 417, 447, 448, 453, 454, 477, 479, 490, 501, 715, 736, 763, 774, 780, 802, 812, 838, 848, 867, 867, 870], "ζ = 1/2*": [44, 47, 54, 69, 77, 81, 82, 105, 107, 115, 116, 122, 142, 149, 160, 177, 177, 190, 192, 199, 202, 216, 221, 223, 234, 251, 263, 278, 279, 291, 293, 295, 320, 330, 348, 377, 380, 402, 406, 414, 441, 453, 455, 465, 472, 482, 491, 502, 715, 743, 758, 774, 779, 800, 812, 832, 842, 866, 871, 877], "ζ = 1": [13, 44, 64, 84, 84, 91, 92, 108, 113, 118, 123, 125, 148, 150, 157, 164, 169, 177, 201, 206, 206, 212, 214, 216, 227, 252, 266, 278, 280, 292, 294, 296, 321, 330, 339, 383, 393, 394, 398, 416, 431, 456, 459, 473, 475, 477, 492, 504, 716, 749, 751, 774, 779, 798, 816, 824, 841, 868, 871, 885]}, "(0, ζ, 0)": {"ζ = 0": [-18, 0, 0, 0, 85, 90, 95, 95, 106, 117, 119, 122, 128, 155, 157, 157, 184, 194, 198, 203, 209, 221, 224, 226, 227, 231, 265, 280, 282, 287, 293, 294, 318, 330, 358, 374, 407, 410, 417, 421, 429, 448, 453, 454, 477, 478, 501, 505, 715, 736, 763, 768, 774, 780, 802, 844, 848, 867, 870, 887], "ζ = 1/6*": [-23, 18, 26, 27, 81, 90, 96, 97, 104, 114, 120, 125, 127, 153, 157, 161, 184, 193, 198, 203, 210, 220, 223, 227, 227, 232, 266, 279, 280, 290, 293, 294, 318, 330, 357, 375, 404, 410, 416, 422, 429, 449, 453, 455, 477, 477, 501, 505, 715, 736, 760, 772, 774, 780, 802, 844, 847, 867, 870, 887], "ζ = 1/2*": [14, 49, 51, 66, 70, 91, 99, 101, 103, 110, 113, 133, 136, 143, 158, 169, 181, 187, 195, 201, 213, 215, 222, 224, 226, 240, 269, 270, 282, 291, 293, 297, 320, 330, 349, 382, 391, 402, 409, 421, 431, 454, 454, 465, 476, 478, 497, 505, 716, 741, 754, 774, 779, 789, 801, 841, 842, 869, 870, 886], "ζ = 1": [13, 44, 64, 84, 84, 91, 92, 108, 113, 118, 123, 125, 148, 150, 157, 164, 169, 177, 201, 206, 206, 212, 214, 216, 227, 252, 266, 278, 280, 292, 294, 296, 321, 330, 339, 383, 393, 394, 398, 416, 431, 456, 459, 473, 475, 477, 492, 504, 716, 749, 751, 774, 779, 798, 816, 824, 841, 868, 871, 885]}, "(0, 0, ζ)": {"ζ = 0": [-18, 0, 0, 0, 89, 90, 95, 96, 106, 115, 117, 119, 128, 149, 156, 157, 184, 194, 199, 203, 209, 213, 223, 226, 227, 231, 261, 280, 282, 290, 293, 294, 330, 333, 358, 359, 410, 411, 413, 417, 429, 447, 448, 453, 477, 490, 501, 515, 715, 736, 741, 763, 780, 802, 834, 838, 848, 867, 870, 874], "ζ = 1/24*": [-19, 7, 14, 17, 88, 89, 93, 99, 106, 116, 117, 120, 128, 149, 155, 158, 183, 195, 196, 205, 206, 214, 222, 226, 228, 232, 262, 281, 282, 290, 292, 293, 330, 333, 356, 362, 409, 411, 412, 419, 429, 447, 448, 453, 477, 490, 501, 515, 715, 736, 740, 763, 780, 802, 834, 838, 848, 867, 870, 874], "ζ = 1/4*": [27, 38, 57, 73, 76, 93, 101, 112, 120, 122, 126, 135, 139, 143, 148, 166, 175, 176, 181, 199, 202, 207, 225, 227, 231, 242, 272, 272, 281, 281, 287, 292, 332, 337, 343, 368, 398, 403, 417, 421, 431, 444, 457, 460, 477, 491, 501, 511, 719, 735, 739, 762, 787, 803, 827, 830, 852, 867, 871, 876], "ζ = 1/2": [51, 51, 62, 62, 81, 81, 107, 107, 133, 133, 143, 143, 145, 145, 167, 167, 184, 184, 194, 194, 199, 199, 216, 216, 237, 237, 248, 248, 279, 279, 295, 295, 337, 337, 345, 345, 410, 410, 414, 414, 439, 439, 463, 463, 484, 484, 504, 504, 727, 727, 749, 749, 802, 802, 820, 820, 861, 861, 876, 876]}}, "density_of_states": {"bin_width_cm-1": 50, "percent_of_modes": [2, 9, 11, 11, 10, 10, 5, 4, 8, 8, 2, 0, 0, 0, 4, 4, 5, 6], "percent_imaginary": "<0.1"}, "mean_frequency_cm-1": null, "zero_point_energy_meV_per_atom": null, "vibrational_entropy_J_per_K_mol_atoms": null, "isochoric_heat_capacity_J_per_K_mol_atoms": null}, "ground_state": {"method": "r²SCAN", "program": "our DFT code", "energy_above_hull_meV_per_atom": 67, "magnetic_order": "none"}, "notes_on_the_results": {"notes": ["For the interpolation, each force constant, apart from the dipoles' part, which is summed by Ewald's method, is shared among its pair's periodic images, with weights that fall as the seventh power of their distance, and the shares are then adjusted to meet Born and Huang's conditions of rotational invariance and zero stress. That leaves the modes at the superlattice's own wavevectors as they were calculated.", "There are imaginary modes at 1 of the 6 wavevectors that were calculated. The lowest calculated mode is 18i cm⁻¹ at Γ. It has 61% of its kinetic energy on Sr, 23% on O and 15% on Ge. Sr moves furthest. So the crystal would probably distort at 0 K, unless zero-point motion prevents it. Heat can make such a structure stable, which harmonic phonons can't show.", "The sums over the modes don't count as values, since they need every mode to be real. With every imaginary mode taken as a real one of the same size, the sums over the zone give a mean frequency of 365 cm⁻¹, a zero-point energy of 67.9 meV per atom, and at 298 K an entropy of 21.4 and a heat capacity of 18.8 J/(K·mol of atoms). The lowest gap in the spectrum runs from 298 to 318 cm⁻¹.", "The dispersion's lines are in the reciprocal axes of the conventional cell, and run from Γ up to the wave that doubles the primitive cell. A point with * is interpolated, which is least sure for the lowest branches, and can make a real mode imaginary, or an imaginary one real. At ζ = 0 the longitudinal modes have their shift for that direction. A mode with * that lies below the lowest calculated one may be the interpolation's own error."]}, "run_times": {"this_property": ["Our DFT code, r²SCAN single point (20 atoms, 4×4×4 k-mesh): 24 s on 4 vCPUs (AMD EPYC).", "Our DFT code, r²SCAN single point, 140 runs: from 9 s (20 atoms, 4×4×4 k-mesh) to 35 s (40 atoms, 32 k-points) on 16 vCPUs (AMD EPYC), summing to 48 min.", "Our DFT code, r²SCAN DFPT permittivity and Born charges with their ground state (20 atoms, 36 k-points, further k-points of its own for the field's response): 28 s on 16 vCPUs (AMD EPYC).", "phonopy, phonon spectrum and thermal properties from given force constants (20 atoms): 7 s on 4 vCPUs (AMD EPYC).", "phonopy, phonon spectrum and thermal properties from given force constants (20 atoms): 35 s on 1 vCPU (Intel Xeon).", "phonopy, phonon density of states from given force constants (20 atoms): 10 s on 1 vCPU (Intel Xeon).", "phonopy, phonon dispersion from given force constants (20 atoms): 1 s on 1 vCPU (Intel Xeon).", "Together these used 13 vCPU-hours."]}}